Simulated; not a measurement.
{"formula": "Sc2TaIr5B2", "space_group": "P4/mbm", "property": "orbital make-up of the electronic states", "method": {"name": "r²SCAN, with Löwdin's projections of the states", "program": "our DFT code", "known_error": "In our tests on 61 crystals, our DFT code and VASP agreed within 0.05 eV on a centre and 1 point on a share nine times in ten, but another choice of orbitals often changes a share by 10 to 60% of itself, and typically moves a centre by 0.1 eV, or by 0.3 for an early metal's d and 0.7 for a metal's p."}, "notes": ["Our DFT code projects the states on free atoms' orbitals, made orthogonal by Löwdin's method, and our own script averages over energy, so counts and shares are approximate.", "A shell's centre is the mean energy of the middle 80% of its filled states, over all its element's atoms, and its marks are the means around their 10% and 90% points. Its count includes its share of the bonds, so a formally empty shell has one too.", "Energies are from the Fermi level, and states are counted down to −12 eV, or −17 for Sc 3d, Ta 5d and B 2p. A shell may have gaps between its marks, so its centre is a mean and needn't be a level. Weight in a distant band can pull a mark far out, and the centre too.", "Densities of states are of both spins, and are converged to about 5%, except beside narrow peaks and in dips. Those at the Fermi level are averaged over about 0.1 eV, so beside a steep edge they take in its tail.", "The rest of the states lies in shells that aren't named, such as most elements' outer s, or in no orbital, as between the atoms. Most metals' empty p shells aren't projected on, so their neighbours' counts and shares take in part of that weight.", "The d shell of Sc is wide enough to take in part of the neighbours' states, so its weight in the filled states and at the Fermi level can be too high.", "These states are calculated without spin–orbit coupling, which would split Ir 5d and Ta 5d."], "values": {"filled_shells": {"Sc 3d": {"electrons_per_atom": 1.8, "centre_eV": -3.31, "lower_mark_eV": -6.7, "upper_mark_eV": -1.0}, "Ta 5d": {"electrons_per_atom": 3.8, "centre_eV": -3.99, "lower_mark_eV": -6.3, "upper_mark_eV": -1.6}, "Ir 5d": {"electrons_per_atom": 7.9, "centre_eV": -3.9, "lower_mark_eV": -6.5, "upper_mark_eV": -1.7}, "B 2p": {"electrons_per_atom": 2.6, "centre_eV": -5.35, "lower_mark_eV": -7.9, "upper_mark_eV": -1.8}}, "states_at_the_fermi_level_per_eV_per_atom": 0.28, "mean_states_per_eV_per_atom_in_ranges_from_the_fermi_level": {"−1.5 to 0 eV": 0.32, "−0.3 to 0 eV": 0.27, "0 to 0.3 eV": 0.33, "0 to 1.5 eV": 0.66}, "shares_at_the_fermi_level_percent": {"Ir 5d": 45, "Ta 5d": 13, "Sc 3d": 13, "B 2p": 9, "the rest": 20}, "states_at_the_fermi_level_per_eV_per_atom_of_its_element": {"Sc 3d": 0.18, "Ta 5d": 0.36, "Ir 5d": 0.25, "B 2p": 0.13}}, "structure": {"cell": {"a": 9.273, "c": 3.252}, "sites": [["Sc", "4g", 0.1756, 0.6756, 0], ["Ta", "2a", 0, 0, 0], ["Ir", "2c", 0, 0.5, 0.5], ["Ir", "8j", 0.0717, 0.2185, 0.5], ["B", "4g", 0.3812, 0.8812, 0]], "relaxed_in": "r²SCAN", "starting_structure": "a calculated one from the Alexandria database"}, "ground_state": {"method": "r²SCAN", "program": "our DFT code", "energy_above_hull_meV_per_atom": 24, "magnetic_order": "none"}, "notes_on_the_results": {"notes": ["Within 1.5 eV of the Fermi level the density of states, per eV and atom and averaged over about 0.1 eV, is highest (1.12) at +1.45 eV. Within 1.5 eV of the Fermi level it is lowest (0.21) at −0.80 eV."]}, "run_times": {"this_property": ["Our DFT code, r²SCAN single point with density of states (20 atoms, 176 k-points, 980-point k-mesh for the density of states): 72 s on 16 vCPUs (Intel Xeon)."]}}